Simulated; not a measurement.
{"formula": "In4Se3", "space_group": "Pnnm", "property": "sound speeds, the Debye temperature, and rough estimates of the thermal conductivity", "method": {"name": "Christoffel's equation for sound, starting from the crystal as relaxed in rev-vdW-DF2", "program": "VASP 6.6.1", "run_in": "rev-vdW-DF2", "by_quantity": ["Debye temperature, longitudinal speed of sound, transverse speed of sound: rev-vdW-DF2, from the elastic constants"], "in_general": "The elastic constants, from strained cells in the ground state's own method, give the speeds and the Debye temperature. Cahill's model gives the conductivity of a glass, and Slack's formula a rough one for the crystal, with no scattering calculated and the anharmonicity guessed from Poisson's ratio. In our test on 51 measured crystals, with r²SCAN's elastic constants, Slack's was typically off by a factor of 2.6, either way. The ground state's own program gives the stresses. Our own scripts fit the elastic constants to them, and apply the published formulas."}, "structure": {"cell": {"a": 12.414, "b": 15.318, "c": 4.148}, "sites": [["In", "4g", 0.0221, 0.1839, 0], ["In", "4g", 0.1041, 0.4239, 0], ["In", "4g", 0.1449, 0.0308, 0], ["In", "4g", 0.1633, 0.7098, 0], ["Se", "4g", 0.3454, 0.4208, 0], ["Se", "4g", 0.3513, 0.0942, 0], ["Se", "4g", 0.3649, 0.7702, 0]], "relaxed_in": "rev-vdW-DF2", "starting_structure": "a calculated one from the Materials Project"}, "values": {"longitudinal_sound_speed_of_a_polycrystal_in_km/s": 3.01, "shear_sound_speed_of_a_polycrystal_in_km/s": 1.68, "Debye_mean_of_the_sound_speeds_in_km/s": 1.84, "highest_sound_speed_in_any_direction_in_km/s": 3.38, "lowest_sound_speed_in_any_direction_in_km/s": 1.26, "acoustic_impedance_of_a_polycrystal_in_MRayl": 17.6, "Debye_temperature_from_the_elastic_constants_in_K": 180, "least_lattice_thermal_conductivity_at_300_K_by_Cahill's_model_in_W/(m_K)": 0.37, "lattice_thermal_conductivity_at_300_K_by_Slack's_formula_in_W/(m_K)": 0.8}, "notes_on_the_results": {"notes": ["Sound, from the elastic constants by VASP's rev-vdW-DF2: in a polycrystal 3.01 km/s lengthwise and 1.68 in shear, from a bulk modulus of 31.1 GPa, a shear modulus of 16.5 GPa and a density of 5.86 g/cm³. Its acoustic impedance is 17.6 MRayl.", "The three waves' speeds in km/s are 3.17, 1.70 and 1.56 along a; 2.53, 2.12 and 1.70 along b; 3.21, 2.12 and 1.56 along c. Over all directions they range from 1.26 to 3.38.", "Debye temperature: 180 K, from a mean speed of 1.84 km/s, which is over the single crystal's directions and weights the slowest waves most.", "Cahill's model gives 0.37 W/(m K) at 300 K for the conductivity that its lattice would have as a glass, which is roughly the least that it could have.", "Slack's formula gives 0.77 W/(m K) at 300 K, for 28 atoms in the primitive cell and a Grüneisen parameter of 1.63, which is only guessed from Poisson's ratio, 0.27. No scattering of phonons was calculated."]}, "run_times": {"this_calculation": ["The learned potential PET-OMat, finite-difference Hessian to precondition DFT's relaxation, 7 runs (28 atoms): 11 to 22 s each on 4 vCPUs (AMD EPYC), summing to 2.2 min.", "VASP, rev-vdW-DF2 relaxation in a fixed cell for the elastic constants, 7 runs (28 atoms, 280 k-points): from 39 min (2 steps) to 2.6 h (5 steps) on 32 vCPUs, summing to 11 h.", "VASP, rev-vdW-DF2 single point for the elastic constants (28 atoms, 280 k-points): 26 min on 32 vCPUs (Intel Xeon).", "Together these used 376 vCPU-hours."]}}